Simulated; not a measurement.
{"material": "amorphous SiO₂/largely crystalline HfO₂ with an oxide layer of 75% Mo and 25% La", "family": "dipole layers between amorphous silica and largely crystalline hafnia", "design": {"dopant": "Mo", "codopant": "La", "share": 25}, "added_cations_1e14_per_cm2": {"La": 1.81, "Mo": 5.44}, "method": "Learned potentials made this structure. NEP89 quenched the two films, and PET-MAD relaxed them, and then, with every mass set to 25 u, melted the middle of the stack at 5000 K, held it at 3200 K for 4.5 ps, cooled it to 1400 K in 9 ps and then to 100 K, and relaxed it. r²SCAN at 500 eV (PAW, Γ point, dipole correction) then relaxed it for up to 12 steps, towards 0.12 eV/Å. Atoms tagged 0 stayed where the potentials put them, and those tagged 2 moved as one body. The undoped stacks' and crystalline oxides' values were calculated beforehand in the DFT code, with the same PAW files. A threshold shift is the vacuum step of a blank, which is the same stack with a layer of HfO₂, less this stack's.", "check_against_measurements": "This method missed its check: for six elements, differences between mean shifts were 0.32 V off, where 0.25 was allowed and predicting no change gives 0.44. That supports a large change's direction, and not its size. The other quantities are unchecked. No measured shift was compared for Mo.", "limits": "There is no silicon channel, gate metal or fixed charge, and the layer was put at the interface by hand. The potentials have no explicit long-range electrostatics. PET-MAD's energies favour large dipoles more than r²SCAN's do, so it probably exaggerates differences between layers. The slab's free faces can set its gap. The melt's height is fixed by an assumed volume for each oxide, which the added thickness mostly repeats.", "note": "This is one small glass. Its step scatters from glass to glass by 0.6 to 1.2 V, depending on the layer, so only the mean of many is a prediction. A state's shares are as the DFT code divides it among the atoms, and another division would give other shares.", "zero_of_the_shifts": "The blank only adds HfO₂ to HfO₂, which should shift nothing, yet its vacuum step lies 0.26 ± 0.05 V from that of the stack with no layer, for an unknown cause. So the zero of these shifts is unsure by about that much, and those from the blank were mostly more negative than the measured ones.", "threshold_shift_of_all_cells_V": {"mean": -0.326, "standard_error": 0.084, "cells": 125, "mean_from_the_stack_with_no_layer": -0.053}, "r2SCAN": {"vacuum_step_hafnia_less_silica_eV": -2.327, "slab_gap_eV": 2.334, "highest_filled_state_shares": {"O": 0.95, "Si": 0.0, "Hf": 0.04, "Mo": 0.01, "La": 0.0}, "lowest_empty_state_shares": {"O": 0.37, "Si": 0.0, "Hf": 0.04, "Mo": 0.59, "La": 0.0}, "threshold_shift_V": 0.632, "largest_force_left_eV_per_angstrom": 0.106, "dopants": {"La": {"effective_coordination_number": 4.22, "oxygen_bond_angstrom": 2.336, "share_of_its_oxygens_on_Si": 0.44, "share_of_its_oxygens_on_Hf": 0.11}, "Mo": {"effective_coordination_number": 4.08, "oxygen_bond_angstrom": 1.794, "share_of_its_oxygens_on_Si": 0.08, "share_of_its_oxygens_on_Hf": 0.52}}, "Si_O_Si_bridges": 45, "oxygens_on_one_Si": 6, "O_O_bonds": 0}, "structure_from_the_learned_potentials": {"cell_angstrom": [10.5, 10.5, 31.0], "elements": "O O O O O Si Si O O O O O O O Si O O Si O O O Si Si Si Si O O Si O O O Si O Si O O O O O O O Si O O O Si O Si O O Si Si O O Si O Si O O Si Si O O O Si O Si O O Si O Si O O O O Hf Hf O Hf Hf O O O O O O O O Hf O O Hf Hf O Hf O Hf Hf O O O Hf O Hf Hf O Hf O Hf O O O O Hf O Hf Hf O Hf O Hf O Hf O O O O O O O O O O O O O O O Hf Hf Hf O O O O O O O O O O O O Mo O Mo O La Mo Mo La O O O O Mo Mo O O O O O", "tags": "00010000110000011110000101110100111110010010011010111110110100111001111021121221221111122221212221111121122211212212122211121112221211222121211211111111111111111111111111111", "positions_angstrom": [[8.595, 2.858, 5.438], [7.49, 2.323, 7.748], [4.572, 2.184, 8.032], [4.49, 6.337, 11.789], [8.938, 7.068, 8.689], [7.246, 3.088, 6.339], [4.482, 1.883, 6.443], [7.182, 4.684, 6.622], [7.868, 3.123, 11.886], [5.418, 10.283, 9.082], [0.291, 10.341, 8.102], [3.583, 8.041, 5.986], [9.866, 8.601, 6.396], [5.073, 6.066, 6.55], [10.054, 2.414, 6.04], [10.176, 4.448, 11.823], [2.255, 4.915, 12.227], [4.942, 1.353, 9.381], [3.52, 0.788, 10.056], [5.875, 2.416, 5.759], [7.478, 7.368, 6.588], [3.532, 6.531, 6.59], [8.811, 2.454, 8.67], [4.188, 7.913, 12.044], [6.568, 6.095, 7.125], [8.905, 3.751, 9.568], [3.731, 8.629, 10.66], [4.792, 2.965, 13.515], [2.935, 6.519, 8.111], [3.536, 4.741, 9.946], [10.207, 0.818, 5.702], [3.209, 9.513, 6.574], [4.551, 3.713, 12.099], [8.871, 10.115, 11.882], [9.822, 0.452, 12.834], [0.663, 1.996, 14.773], [9.031, 1.168, 9.567], [2.65, 5.409, 5.776], [6.499, 6.269, 8.746], [5.951, 2.131, 10.361], [4.184, 0.282, 6.198], [2.167, 3.931, 6.317], [1.115, 5.742, 9.994], [8.343, 9.506, 8.215], [10.048, 2.59, 7.65], [7.696, 6.729, 9.76], [5.934, 1.891, 13.092], [9.527, 10.202, 9.112], [8.088, 5.647, 10.884], [0.786, 3.398, 5.614], [3.728, 4.936, 11.527], [1.5, 7.522, 13.618], [9.656, 9.504, 10.563], [5.528, 8.59, 12.645], [0.875, 5.501, 11.6], [2.064, 4.099, 7.952], [3.908, 9.76, 9.529], [3.411, 2.106, 13.895], [1.741, 9.798, 5.978], [8.75, 4.207, 11.098], [8.673, 8.107, 7.42], [3.147, 9.31, 8.176], [0.638, 6.902, 12.385], [7.048, 6.65, 13.416], [7.034, 7.907, 12.429], [3.262, 2.797, 5.913], [2.335, 5.307, 9.022], [7.122, 7.859, 10.769], [7.505, 0.447, 11.575], [6.819, 1.887, 11.731], [8.324, 8.856, 12.791], [0.245, 10.005, 6.512], [3.953, 2.707, 25.495], [2.566, 2.653, 21.433], [7.257, 2.564, 18.288], [1.512, 2.706, 25.556], [6.355, 2.6, 20.228], [2.661, 4.456, 25.13], [9.161, 7.955, 23.542], [8.872, 7.91, 21.475], [0.072, 6.205, 24.032], [9.202, 9.711, 25.492], [2.477, 3.787, 16.075], [2.564, 6.178, 21.645], [2.482, 9.541, 21.687], [4.926, 7.63, 19.655], [9.759, 9.716, 21.78], [9.201, 2.71, 25.494], [6.76, 2.708, 25.549], [2.66, 0.956, 25.129], [6.441, 0.958, 23.731], [2.429, 4.604, 19.705], [7.907, 4.457, 25.123], [8.883, 4.431, 21.45], [1.511, 9.704, 25.554], [0.074, 2.707, 24.026], [9.164, 0.964, 23.538], [9.052, 1.097, 21.456], [3.697, 7.986, 21.388], [5.0, 9.682, 21.888], [9.406, 9.597, 18.591], [7.527, 0.773, 20.155], [2.66, 7.954, 25.132], [2.105, 2.619, 18.32], [3.502, 4.147, 17.999], [5.322, 6.208, 24.022], [6.437, 4.458, 23.732], [7.908, 7.957, 25.124], [2.041, 8.432, 16.915], [3.568, 0.656, 21.506], [3.913, 0.958, 23.544], [2.508, 0.872, 16.477], [6.761, 6.208, 25.547], [3.954, 9.71, 25.501], [1.08, 2.781, 20.072], [3.912, 7.962, 23.545], [3.778, 7.837, 18.011], [7.91, 0.958, 25.121], [1.189, 0.957, 23.74], [0.076, 9.705, 24.025], [5.127, 6.118, 21.773], [3.778, 4.415, 21.405], [10.364, 2.643, 21.91], [5.323, 2.707, 24.023], [10.45, 4.481, 20.155], [0.893, 6.211, 17.926], [7.79, 2.727, 21.72], [1.187, 4.458, 23.744], [1.513, 6.205, 25.562], [3.956, 6.208, 25.498], [7.812, 6.138, 21.789], [6.761, 9.708, 25.55], [5.178, 0.425, 15.464], [10.371, 6.613, 21.564], [9.158, 4.464, 23.539], [3.909, 4.462, 23.542], [9.202, 6.207, 25.503], [5.128, 2.816, 21.898], [1.189, 7.952, 23.743], [6.485, 6.309, 20.095], [5.322, 9.709, 24.026], [1.239, 6.204, 20.1], [9.401, 4.468, 17.752], [6.438, 7.959, 23.733], [7.484, 4.441, 19.948], [7.711, 7.841, 19.927], [2.41, 7.764, 19.581], [3.825, 5.976, 17.307], [5.218, 8.118, 16.428], [4.122, 9.937, 17.907], [6.885, 10.409, 17.788], [4.697, 1.272, 19.81], [9.768, 7.832, 16.333], [9.919, 1.554, 19.613], [2.265, 2.213, 15.324], [5.019, 4.042, 14.654], [6.075, 9.755, 16.28], [9.189, 1.182, 16.893], [9.77, 10.228, 14.897], [7.732, 4.255, 17.658], [8.597, 0.57, 18.412], [5.988, 5.964, 15.26], [7.466, 9.431, 15.297], [0.859, 8.751, 14.388], [4.464, 2.397, 17.557], [2.997, 7.916, 13.142], [3.467, 1.052, 18.338], [0.859, 7.205, 16.444], [7.442, 4.234, 15.931], [2.293, 0.662, 19.684], [4.904, 4.187, 19.636], [1.489, 6.386, 14.88], [6.73, 5.808, 17.965]]}, "structure_after_r2SCAN": {"cell_angstrom": [10.5, 10.5, 31.0], "elements": "O O O O O Si Si O O O O O O O Si O O Si O O O Si Si Si Si O O Si O O O Si O Si O O O O O O O Si O O O Si O Si O O Si Si O O Si O Si O O Si Si O O O Si O Si O O Si O Si O O O O Hf Hf O Hf Hf O O O O O O O O Hf O O Hf Hf O Hf O Hf Hf O O O Hf O Hf Hf O Hf O Hf O O O O Hf O Hf Hf O Hf O Hf O Hf O O O O O O O O O O O O O O O Hf Hf Hf O O O O O O O O O O O O Mo O Mo O La Mo Mo La O O O O Mo Mo O O O O O", "tags": "00010000110000011110000101110100111110010010011010111110110100111001111021121221221111122221212221111121122211212212122211121112221211222121211211111111111111111111111111111", "positions_angstrom": [[8.595, 2.858, 5.438], [7.49, 2.323, 7.748], [4.572, 2.184, 8.032], [4.51, 6.408, 11.701], [8.938, 7.068, 8.689], [7.246, 3.088, 6.339], [4.482, 1.883, 6.443], [7.182, 4.684, 6.622], [7.903, 3.148, 11.878], [5.406, 10.308, 9.115], [0.291, 10.341, 8.102], [3.583, 8.041, 5.986], [9.866, 8.601, 6.396], [5.073, 6.066, 6.55], [10.054, 2.414, 6.04], [10.202, 4.496, 11.834], [2.3, 4.966, 12.246], [4.926, 1.378, 9.394], [3.488, 0.831, 10.037], [5.875, 2.416, 5.759], [7.478, 7.368, 6.588], [3.532, 6.531, 6.59], [8.811, 2.454, 8.67], [4.214, 7.967, 12.029], [6.568, 6.095, 7.125], [8.934, 3.753, 9.566], [3.698, 8.7, 10.683], [4.923, 3.063, 13.564], [2.935, 6.519, 8.111], [3.527, 4.72, 9.956], [10.207, 0.818, 5.702], [3.209, 9.513, 6.574], [4.639, 3.839, 12.176], [8.894, 10.159, 11.876], [9.861, 0.524, 12.793], [0.839, 2.089, 14.922], [9.021, 1.165, 9.561], [2.65, 5.409, 5.776], [6.499, 6.269, 8.746], [5.926, 2.161, 10.386], [4.184, 0.282, 6.198], [2.167, 3.931, 6.317], [1.14, 5.777, 10.016], [8.343, 9.506, 8.215], [10.048, 2.59, 7.65], [7.697, 6.732, 9.755], [6.001, 1.944, 13.113], [9.527, 10.202, 9.112], [8.095, 5.654, 10.879], [0.786, 3.398, 5.614], [3.764, 4.987, 11.522], [1.566, 7.561, 13.657], [9.67, 9.52, 10.568], [5.559, 8.649, 12.612], [0.912, 5.543, 11.624], [2.064, 4.099, 7.952], [3.882, 9.802, 9.528], [3.537, 2.224, 13.975], [1.741, 9.798, 5.978], [8.787, 4.23, 11.088], [8.673, 8.107, 7.42], [3.147, 9.31, 8.176], [0.679, 6.935, 12.441], [7.077, 6.724, 13.423], [7.06, 7.966, 12.411], [3.262, 2.797, 5.913], [2.335, 5.307, 9.022], [7.147, 7.878, 10.758], [7.525, 0.483, 11.567], [6.842, 1.922, 11.724], [8.343, 8.911, 12.788], [0.245, 10.005, 6.512], [4.237, 2.812, 25.594], [2.859, 2.765, 21.531], [7.547, 2.65, 18.39], [1.796, 2.812, 25.655], [6.651, 2.693, 20.335], [2.945, 4.561, 25.229], [9.445, 8.061, 23.64], [9.152, 8.016, 21.568], [0.357, 6.31, 24.13], [9.486, 9.816, 25.591], [2.709, 3.878, 16.2], [2.851, 6.289, 21.735], [2.78, 9.655, 21.783], [5.192, 7.697, 19.736], [10.045, 9.82, 21.904], [9.485, 2.816, 25.593], [7.044, 2.813, 25.648], [2.944, 1.061, 25.228], [6.725, 1.064, 23.83], [2.711, 4.72, 19.797], [8.191, 4.563, 25.222], [9.164, 4.537, 21.546], [1.796, 9.81, 25.653], [0.358, 2.813, 24.124], [9.448, 1.069, 23.637], [9.344, 1.2, 21.549], [3.978, 8.095, 21.471], [5.296, 9.791, 21.979], [9.692, 9.694, 18.815], [7.804, 0.87, 20.28], [2.944, 8.06, 25.23], [2.4, 2.713, 18.447], [3.775, 4.257, 18.1], [5.607, 6.314, 24.12], [6.721, 4.564, 23.831], [8.192, 8.062, 25.222], [2.341, 8.515, 16.946], [3.866, 0.773, 21.595], [4.197, 1.064, 23.643], [2.772, 0.984, 16.596], [7.045, 6.314, 25.646], [4.238, 9.816, 25.6], [1.356, 2.89, 20.18], [4.196, 8.067, 23.644], [4.042, 7.934, 18.078], [8.194, 1.064, 25.22], [1.473, 1.062, 23.839], [0.36, 9.811, 24.124], [5.422, 6.216, 21.88], [4.065, 4.531, 21.498], [10.663, 2.737, 22.016], [5.607, 2.813, 24.122], [10.743, 4.59, 20.273], [1.157, 6.345, 18.017], [8.086, 2.83, 21.834], [1.471, 4.564, 23.843], [1.798, 6.311, 25.661], [4.24, 6.314, 25.597], [8.101, 6.245, 21.891], [7.046, 9.814, 25.648], [5.409, 0.577, 15.62], [10.662, 6.745, 21.638], [9.442, 4.569, 23.638], [4.194, 4.567, 23.64], [9.486, 6.312, 25.602], [5.419, 2.921, 22.002], [1.473, 8.057, 23.842], [6.766, 6.405, 20.182], [5.606, 9.814, 24.125], [1.528, 6.318, 20.173], [9.707, 4.523, 17.851], [6.723, 8.064, 23.832], [7.783, 4.532, 20.05], [7.964, 7.951, 20.034], [2.692, 7.884, 19.669], [4.142, 6.064, 17.377], [5.479, 8.219, 16.505], [4.414, 10.035, 18.009], [7.169, 10.466, 17.9], [4.993, 1.377, 19.91], [10.02, 8.052, 16.526], [10.204, 1.669, 19.716], [2.457, 2.314, 15.444], [5.247, 4.093, 14.726], [6.312, 9.875, 16.384], [9.475, 1.198, 16.997], [9.943, 10.399, 14.876], [8.034, 4.33, 17.75], [8.866, 0.638, 18.528], [6.223, 6.02, 15.348], [7.675, 9.592, 15.352], [0.968, 8.817, 14.426], [4.746, 2.512, 17.676], [3.062, 7.933, 13.169], [3.745, 1.16, 18.429], [1.076, 7.341, 16.532], [7.737, 4.309, 16.024], [2.592, 0.75, 19.779], [5.193, 4.301, 19.743], [1.579, 6.466, 14.948], [7.04, 5.885, 18.065]]}, "run_times": ["melt and quench of 2 cells with the learned potential PET-MAD, 64 runs (173 atoms): 2,351 to 5,609 s each on 4 vCPUs (AMD EPYC, Intel Xeon).", "r²SCAN relaxation, 127 runs (173 atoms): 161 to 933 s each on 16 vCPUs (AMD EPYC, Intel Xeon).", "HSE06 single point, 4 runs (173 atoms): 524 to 1,061 s each on 16 vCPUs (AMD EPYC, Intel Xeon)."]}